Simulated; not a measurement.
{"series": "Rh(EtCp)(cod)* → Rh(cyclo[C(CHCH3)CHCHCHCH])(cod)* + H* (EtCp is ethylcyclopentadienyl, C7H9) (cod is 1,5-cyclooctadiene, C8H12) on Rh(111)", "what_changes": "the layer that covers the face", "about": "These values are gathered from the members' own records, and the series may have further members that aren't given here. A pair of members is compared in the methods that have both. The methods disagree on it if two put it in opposite orders, each by more than any stated margin, and it's otherwise too close to tell if one is within that margin. Signs are counted likewise. A percentage is null where the mean size is within the margin. Agreement between methods doesn't show that they're right.", "quantities": [{"quantity": "the top above the free molecule, in eV", "methods_and_checks": ["Plane-wave PAW DFT. rev-vdW-DF2 made the structures and vibrations, from starts that learned potentials proposed, and r²SCAN+rVV10, optB88-vdW and RPBE are single points on those structures. optB88-vdW is close kin to rev-vdW-DF2, so their agreement shows little. RPBE has no dispersion, so it binds large fragments too weakly, to the slab and to each other. A star marks what is adsorbed. Energies are electronic, with no zero-point energy unless they say so. PET-MAD ran with D3 dispersion. A covered cell keeps its whole layer, and no barrier to getting through that is counted. Against 15 barriers of small molecules on Ru, Rh, Ir and NiAl, derived from measurements (three are those of functionals that match molecular beams, one of them RPBE), the mean absolute error was 0.41 eV (46% of the mean size) in rev-vdW-DF2, 0.50 (55%) in r²SCAN+rVV10, 0.35 (39%) in optB88-vdW and 0.16 (18%) in RPBE. On average rev-vdW-DF2 put the 7 from the gas 0.56 eV (77%) too low, the 5 splittings on the surface 0.29 eV (31%) too low and the 3 recombinations 0.28 eV (22%) too high. In rev-vdW-DF2, 29 differences between them of over 0.2 eV (0.87 on average) were 58% off, and 86% had the right sign. So rev-vdW-DF2 missed our pass mark (0.2 eV and 25%, with differences under 50% off and 85% right in sign). RPBE met it. Trends between faces are barely tested. No measured case had a halogen, a precursor or a large ligand, or was on Mo or a silicide. That check is of clean faces. Among spectators only two values were checked, water's binding among O on Ru and CO's barrier to burning among O on Rh (with 0.44 of a layer, against the measured 0.5), and the mean absolute error was 0.18 eV (20% of the mean size) in rev-vdW-DF2, 0.33 (37%) in r²SCAN+rVV10, 0.18 (21%) in optB88-vdW and 0.27 (30%) in RPBE. These are too few for a pass."], "members": [{"member": "none", "rev-vdW-DF2": -1.23, "r²SCAN+rVV10": -1.71, "optB88-vdW": -1.15, "RPBE": 1.07}, {"member": "(EtCp)*, 2 in the cell, or 1.3 a nm² (EtCp is ethylcyclopentadienyl, C7H9)", "note": "Its own record lists doubts.", "rev-vdW-DF2": -0.87, "r²SCAN+rVV10": -1.3, "optB88-vdW": -0.89, "RPBE": 1.74}, {"member": "CO*, 9 in the cell, or 5.7 a nm²", "note": "Its own record lists doubts.", "rev-vdW-DF2": -2.26, "r²SCAN+rVV10": -2.83, "optB88-vdW": -2.28, "RPBE": 0.55}, {"member": "NH*, 9 in the cell, or 5.7 a nm²", "note": "Its own record lists doubts.", "rev-vdW-DF2": 0.2, "r²SCAN+rVV10": -0.27, "optB88-vdW": 0.22, "RPBE": 2.69}, {"member": "O*, 12 in the cell, or 7.6 a nm²", "note": "Its own record lists doubts. ", "r²SCAN+rVV10": -1.15, "optB88-vdW": -0.53, "RPBE": 2.1}, {"member": "H*, 16 in the cell, or 10.2 a nm²", "note": "Its own record lists doubts.", "rev-vdW-DF2": -1.0, "r²SCAN+rVV10": -1.54, "optB88-vdW": -0.93, "RPBE": 1.37}]}]}